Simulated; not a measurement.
{"formula": "KZnPuCl6", "space_group": "P-31c", "property": "effective masses", "method": {"name": "r²SCAN+rVV10 without spin–orbit coupling or phonons, as the bare bands' conductivity masses, averaged over each edge's carriers at 300 K", "program": "The DFT code and BoltzTraP2 26.3.1"}, "notes": ["A carrier's mass is the harmonic mean over directions.", "The distance to the next band is the least at one k-point, among the states within 0.1 eV of the edge.", "The masses are averaged over magnetic domains.", "A density-of-states mass is that of one band with both spins which would hold as many carriers.", "The moments are held in their order, which a real crystal may have lost at 300 K. Another order, even of nearly the same energy, can halve or double a heavy mass.", "Values are capped at 50 mₑ. A heavier mass is only rough, and the interpolation's noise can make it far too light.", "In reality an actinide's 5f bands are much changed by spin–orbit coupling and by correlation, which are left out, so the figures for any edge that is made of them are only a rough guide.", "The remaining notes are on the crystal's structure and ground state.", "A partly filled 5f shell has several states in r²SCAN, and a calculation can end in one that is up to 0.1 eV per atom above the lowest, with another gap and another ranking of the magnetic orders.", "r²SCAN puts the filled 5f levels of plutonium too high and the empty ones too low, so the real gap may be much wider than r²SCAN's, as it was by 1.5 to 2 eV in our tests of three dioxides.", "With spin–orbit coupling a gap in r²SCAN+rVV10 is usually too narrow, so it needn't be nearer the real one than the gap without.", "r²SCAN+rVV10 can choose the wrong magnetic order, or give one to a crystal that really has none."], "caution": "Some of these results are doubtful; see the notes after them.", "values": {"electron_mass_mₑ": "over 50", "electron_masses_by_direction_mₑ": {"in the ab plane": 46, "along c": "over 50"}, "electron_density_of_states_mass_mₑ": 14, "effective_density_of_conduction_states_at_300_K_per_cm3": 1.4e+21, "conduction_bottom_at": "M", "distance_to_the_next_conduction_band_of_its_spin_eV": 0.0, "distance_to_the_conduction_bottom_of_the_other_spin_eV": 1.64, "hole_mass_mₑ": "over 50", "hole_masses_by_direction_mₑ": {"in the ab plane": "over 50", "along c": "over 50"}, "hole_density_of_states_mass_mₑ": 25, "effective_density_of_valence_states_at_300_K_per_cm3": 3.1e+21, "valence_top_at": "L", "distance_to_the_next_valence_band_of_its_spin_eV": 0.0, "distance_to_the_valence_top_of_the_other_spin_eV": 2.45}, "structure": {"cell": {"a": 6.783, "c": 12.966}, "sites": [["K", "2b", 0, 0, 0], ["Zn", "2c", "1/3", "2/3", 0.25], ["Pu", "2d", "2/3", "1/3", 0.25], ["Cl", "12i", 0.0289, 0.3818, 0.1385]], "relaxed_in": "r²SCAN+rVV10", "starting_structure": "a calculated one from the Alexandria database"}, "ground_state": {"method": "r²SCAN+rVV10", "program": "dft", "energy_above_hull_meV_per_atom": 67, "magnetic_order": "ferromagnetic", "kind_of_order_is_decided_in_this_method": false}, "notes_on_the_results": {"notes": ["Electrons, whose edge lies at M: 45.9 mₑ in the ab plane and 870 along c, with a harmonic mean of 67. Their density-of-states mass, that of one band with both spins which would hold as many carriers as all their valleys do, is 14.3 mₑ. At the edge's own wavevector, the next band of its spin lies 0.01 eV higher. Among the states within 0.1 eV of the edge, that vertical distance falls to zero. The other spin's edge lies about 1.64 eV higher.", "The valence band comes within 0.02 eV of its top at M too.", "Holes, whose edge lies at L: 1400 mₑ in the ab plane and 1100 along c, with a harmonic mean of 1300. Their band comes within 0.02 eV of that edge at M, where the gap counts as direct. Their density-of-states mass, that of one band with both spins which would hold as many carriers as all their valleys do, is 24.7 mₑ. At the edge's own wavevector, the next band of its spin lies 0.01 eV lower. Among the states within 0.1 eV of the edge, that vertical distance falls to zero. The other spin's edge lies about 2.45 eV lower.", "HSE06 puts the valence top at Γ, so the holes' masses may differ from these.", "The gap of these bands, 1.09 eV, is well under HSE06's, 3.60, so their edges may be other states than the real ones, or have other shapes.", "The interpolation failed our checks on a uniform k-mesh of 108 points, so these masses are from one of 300, with any finer points near the band edges.", "The remaining notes are on the crystal's structure and ground state.", "The ground state's moments on plutonium are the spins alone, without the orbital moments that spin–orbit coupling brings. The real moments on plutonium, and their order, may be quite different, or they may vanish.", "A distortion to a lower symmetry strains the crystal by up to 0.2% and shifts atoms by up to 0.02 Å, which is averaged out in the structure that is given."], "on_the_method": {"known_error": "We have no test on magnets or on bands as narrow as its electrons' and holes', whose masses depend strongly on the functional, and whose real carriers often hop as small polarons."}}, "run_times": {"this_property": ["r²SCAN+rVV10 single point with band energies, 8 runs (18 atoms, 75 k-points, spin-polarised): from 2.1 min (bands at 40 k-points) to 15 min (bands at 320 k-points) on 16 vCPUs (Intel Xeon), summing to 38 min.", "BoltzTraP2, band interpolation and Boltzmann transport, 2 runs (18 atoms, 10 bands): 4 s (34 irreducible k-points) and 4 s (93 irreducible k-points) on 4 vCPUs (Intel Xeon).", "Together these used 10 vCPU-hours."]}}